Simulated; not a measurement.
{"fragment": "Cu(P(CH3)3)", "formula": "CuPC3H9", "face": "η₂-CuAl(001)", "about": "Part of a network of reactions for the thermal atomic layer deposition of CuAl on itself. The slab was cut from the crystal at rev-vdW-DF2's lattice (a = 12.064, b = 4.085, c = 6.914 Å), and is 11.3 Å thick, with its lowest 70% of atoms held and Al and Cu outermost. That cell is monoclinic, with β = 124.9°. In rev-vdW-DF2 it had the lowest surface energy of 43 endings of 6 low-index faces that aren't polar, each in its smallest cell, at chemical potentials midway between those of the film's equilibria with its two neighbouring solids. In rev-vdW-DF2's tests of this slab with Cl, CO and an adatom, a finer k-mesh than the energies' moved an energy of adsorption by up to 0.02 eV (1.6%), a wider cell (where the site was the same) by 0.01 eV (1.1%), and more held layers by 0.05 eV (3.6%), where the percentages are of those energies' mean size. The film is taken to be this form of the crystal, though it may grow in another, or be amorphous.", "method": "Plane-wave PAW DFT. rev-vdW-DF2 made the structures and vibrations, from starts that learned potentials proposed, and r²SCAN+rVV10, optB88-vdW and RPBE are single points on those structures. optB88-vdW is close kin to rev-vdW-DF2, so their agreement shows little, and RPBE has no dispersion, so it binds large fragments too weakly. A star marks what is adsorbed. Each fragment is alone in its cell on a clean face, where a film that grows is crowded and rough. Energies are electronic, with no zero-point energy unless they say so. The slab is Al60Cu55, with its lowest 80 atoms held, in a cell of 1.23 nm² by 30 Å, with a dipole correction. Its k-mesh is 2×2 shifted for structures and 3×3 shifted for energies, which are extrapolated from a Gaussian smearing of 0.2 eV. Each energy had a search for lower electronic states. rev-vdW-DF2's also tested for a magnet, and the other methods have spin only where it found one. Free molecules and solids were relaxed in rev-vdW-DF2 too, in cells and meshes of their own, and each method has one cutoff for them and the slab. Atoms count as bonded within 1.22 times the sum of their covalent radii plus 0.1 Å, and hollows of different stacking aren't told apart. Wavenumbers are with the slab held still, so by the reduced mass the stretch of a bond to one of its atoms is too low, by up to about half where that atom is much the lighter.", "search": "The learned potential PET-MAD relaxed 112 starts, which were made by docking it at random sites. It then tried 96 changes to the lowest. Another learned potential relaxed 144 more starts. DFT relaxed 5 of the proposed structures.", "known_errors": ["Against 9 binding energies of H, O and small molecules on Ru, Rh and Ir, derived from measurements, the mean absolute error was 0.33 eV (29% of the mean size) in rev-vdW-DF2, 0.49 (43%) in r²SCAN+rVV10, 0.33 (29%) in optB88-vdW and 0.29 (25%) in RPBE. In rev-vdW-DF2, all of them were too strong. RPBE's error is mostly that of NH₃ and two alkanes, which it binds too weakly or not at all. In rev-vdW-DF2, 7 differences between them of over 0.2 eV (0.61 on average) were 25% off, and 100% had the right sign. So rev-vdW-DF2 missed our pass mark (0.2 eV and 25%, with differences under 50% off and 85% right in sign). Trends between faces are barely tested. No measured case had a halogen, a precursor or a large ligand, or was on Mo or a compound.", "In all 26 whole reactions that were checked against tabulated enthalpies (of metal halides, carbonyls and RuO₄), all four methods put the way from the gaseous precursor to the film too far uphill, by a mean 1.6 to 1.9 eV a molecule (47% to 57% of the mean size). Their spread doesn't show this error, and how it's shared among the steps is unknown.", "A random 75 early fragments were searched again, about three times as hard and from another seed. In rev-vdW-DF2 that found a state over 0.1 eV lower (3% of a mean formation energy) in 6 of them, by at most 0.8 eV. The larger ones among them had had about 50 to 65 starts on PET-MAD, where later ones have 112."], "first_starts_that_became_something_else_on_PET-MAD": {"Cu* + P(CH3)3*": 2}, "formation_energy_eV": {"reaction": "Cu(solid) + 3 CH4(g) + PH3(g) → Cu(P(CH3)3)* + 3 H2(g)", "rev-vdW-DF2": 0.2, "r²SCAN+rVV10": 0.32, "optB88-vdW": 0.13, "RPBE": 1.14, "range": "1.01 eV, 226% of their mean size (0.19 eV without RPBE)", "signs": "agree"}, "in_rev-vdW-DF2": {"bonded": "Cu to 3 Al and 2 Cu", "bonds_to_the_slab_Å": {"Cu1–Cu(s)": [2.44, 2.58], "Cu1–Al(s)": [2.46, 2.46, 2.55]}, "own_bonds_Å": {"Cu1–P6": 2.19, "C2–P6": 1.83, "P6–C7": 1.83, "P6–C11": 1.83}, "bader_charge_e": -0.43, "bader_charges_e": {"Cu1": -0.63, "C2": -0.52, "P6": 1.56, "C7": -0.54, "C11": -0.54}, "work_function_eV": {"clean": 4.09, "with_it": 3.22}, "d_band_centre_of_the_bonded_atoms_when_clean_eV": -3.59, "largest_move_of_a_slab_atom_Å": 0.19, "wavenumbers_cm-1": "33 42 47 97 112 123 150 164 182 206 208 235 244 247 349 648 710 712 772 824 828 932 932 937 1265 1268 1287 1392 1401 1403 1408 1409 1423 2930 2931 2943 3011 3011 3024 3026 3026 3040", "poses_and_their_eV_above_it_on_the_structures_mesh": [["Cu to 3 Al and 2 Cu", 0.0], ["Cu to 3 Al and 2 Cu", 0.06]], "structure_Å": "Cu1 0.00 0.00 1.13; C2 -0.26 -0.36 4.42; H3 -0.03 0.02 5.43; H4 -1.34 -0.43 4.29; H5 0.18 -1.36 4.30; P6 0.44 0.76 3.14; C7 -0.25 2.39 3.60; H8 0.17 3.16 2.94; H9 -0.03 2.63 4.65; H10 -1.34 2.37 3.45; C11 2.20 0.90 3.62; H12 2.30 1.23 4.67; H13 2.70 1.62 2.96; H14 2.68 -0.08 3.49; Cu(s) -0.09 -0.16 -1.31; Al(s) 1.15 1.94 -0.07; Cu(s) -1.18 -2.00 0.00; Al(s) 1.35 -1.83 0.17; Al(s) -2.25 0.30 0.17"}, "run_times": ["a search for a fragment's poses with the learned potential PET-MAD (129 atoms): 800 s on 16 vCPUs (AMD EPYC).", "relaxations with a learned potential, and not DFT (129 atoms): 34 s on one shared H100.", "rev-vdW-DF2 relaxation of a slab, 6 runs (115 to 129 atoms): 109 to 711 s each on 16 vCPUs (AMD EPYC, Intel Xeon).", "rev-vdW-DF2 single point on a slab, with a search for lower electronic states, 3 runs (115 to 129 atoms): 36 to 594 s each on 16 vCPUs (AMD EPYC, Intel Xeon).", "r²SCAN+rVV10 single point on a slab, with a search for lower electronic states, 2 runs (115 to 129 atoms): 228 to 265 s each on 16 vCPUs (AMD EPYC).", "optB88-vdW single point on a slab, with a search for lower electronic states, 2 runs (115 to 129 atoms): 135 to 151 s each on 16 vCPUs (Intel Xeon).", "RPBE single point on a slab, with a search for lower electronic states, 2 runs (115 to 129 atoms): 78 to 85 s each on 16 vCPUs (AMD EPYC).", "rev-vdW-DF2 force constants of an adsorbate by finite differences in the DFT code, 3 runs (129 atoms): 600 to 1,150 s each on 16 vCPUs (AMD EPYC, Intel Xeon)."]}